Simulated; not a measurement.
{"formula": "LaAs2", "space_group": "P2_1/c", "property": "dielectric response", "method": {"name": "r²SCAN perturbation theory for the field, and r²SCAN+rVV10 finite displacements for the vibrations, at 0 K", "program": "dft", "known_error": "In our tests against measurements, in r²SCAN, electronic permittivities of main-group and closed-shell compounds were typically 4% too high (65 crystals), and static ones from 20 to 40 were 16% off (20, mostly measured at room temperature)."}, "notes": ["The indices and the reflectance, at normal incidence, hold well below the gap and above the vibrations, and the polarisability is by Clausius and Mossotti's relation. A single permittivity is a mean over directions, and the single index and the reflectance follow from the mean electronic permittivity. The principal indices are listed lowest first, and the birefringence is their spread.", "Tensors have x along a and y in the plane of a and b, and a Born tensor is that of the atom at its site's listed position, with a row for each direction of the field. An element's sites are numbered in the structure's order.", "The listed frequencies are harmonic, at Γ and transverse, with each degenerate set given once. Stability away from Γ wasn't calculated."], "caution": "Some of these results are doubtful; see the notes after them.", "values": {"static_permittivity": 22.5, "electronic_permittivity": 16.1, "ionic_permittivity": 6.49, "refractive_index": 4.01, "principal_refractive_indices": [3.83, 4.04, 4.146], "birefringence": 0.316, "reflectance_below_the_gap": 0.361, "electronic_polarisability_Å3_per_formula_unit": 15.0, "static_permittivity_tensor": [[24.6, 0, 3.9], [0, 21.6, 0], [3.9, 0, 21.4]], "electronic_permittivity_tensor": [[16.7, 0, 1.0], [0, 16.3, 0], [1.0, 0, 15.2]], "born_charges_e": [{"site": "La", "mean": 3.68, "tensor": [[3.9, 0.06, 0.91], [-0.03, 3.36, 1.15], [0.72, -0.02, 3.79]]}, {"site": "As1", "mean": -1.09, "tensor": [[-0.62, 0.02, -0.27], [-0.08, -1.09, -0.83], [-0.31, -0.9, -1.55]]}, {"site": "As2", "mean": -2.6, "tensor": [[-3.28, 0.23, -0.64], [-0.05, -2.27, -0.58], [-0.41, -0.23, -2.24]]}], "infrared_active_frequencies_cm-1": [71, 78, 101, 112, 117, 117, 118, 133, 154, 159, 161, 165, 167, 227, 230], "permittivity_that_each_adds": [0.32, 0.0, 0.31, 0.11, 0.16, 0.02, 0.45, 0.0, 1.99, 0.81, 0.02, 1.3, 0.88, 0.01, 0.1], "other_optical_frequencies_cm-1": [71, 78, 85, 98, 108, 120, 127, 130, 142, 150, 155, 164, 165, 168, 220, 221, 229, 231], "highest_polar_longitudinal_frequency_cm-1": 233}, "structure": {"cell": {"a": 4.24, "b": 6.935, "c": 10.683, "beta": 106.6}, "sites": [["La", "4e", 0.0877, 0.1847, 0.361], ["As", "4e", 0.284, 0.6228, 0.4506], ["As", "4e", 0.4649, 0.15, 0.6704]], "relaxed_in": "r²SCAN+rVV10", "starting_structure": "a calculated one from the Materials Project"}, "ground_state": {"method": "r²SCAN+rVV10", "program": "dft", "energy_above_hull_meV_per_atom": 0, "magnetic_order": "none"}, "notes_on_the_results": {"notes": ["The least direct gap is only 0.94 eV in r²SCAN, whose gaps are usually too narrow, so the electronic permittivity and the figures that follow from it may be too large. In our tests r²SCAN's ε∞ was 7% above measurement in GaAs, but 29% in Cu₂O, whose band edge has d states.", "Of the 6.49 that the ions add to the mean permittivity, 1.99 comes from the vibration at 154 cm⁻¹ (kinetic energy 63% As and 37% La), 1.30 from that at 165 cm⁻¹ (63% As and 37% La) and 0.88 from that at 167 cm⁻¹ (54% As and 46% La). The lowest vibration that adds 0.1 or more is at 71 cm⁻¹ (74% As and 26% La), and adds 0.32. The polar vibrations' mean frequency, weighted by what each adds and taken over inverse squares, is 137 cm⁻¹.", "The lowest optical vibration's kinetic energy is 74% As and 26% La, and the highest one's 98% As.", "With so narrow a gap the electronic permittivity can be far off.", "The structure's symmetry forbids piezoelectricity.", "The remaining notes are on the crystal's structure and ground state.", "In r²SCAN+rVV10, a gap as narrow as this crystal's is often half the real one, or less."]}, "run_times": {"this_property": ["r²SCAN+rVV10 finite-difference Γ-point phonons with their ground state (12 atoms, 72 k-points): 2.3 min on 16 vCPUs (AMD EPYC).", "r²SCAN DFPT permittivity and Born charges with their ground state (12 atoms, 72 k-points, further k-points of its own for the field's response): 2.2 min on 16 vCPUs (AMD EPYC).", "Together these used 72 vCPU-minutes."]}}